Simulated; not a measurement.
{"formula": "Ca2LaScSe4", "space_group": "P2/m", "property": "optical response and colour of a metal", "method": {"name": "r²SCAN+rVV10", "program": "dft", "known_error": "In our tests on 21 metals, its reflectance near 633 nm missed the measured one by 4 percentage points in the median, but by 19 to 28 in copper, TiN and AuAl₂, and in an earlier test by 38 in VN."}, "notes": ["The spectrum is that of independent particles, without local fields or spin–orbit coupling. The free electrons' damping isn't calculated, but taken as 0.1 eV. The transitions between bands are smeared by 0.1 eV, and their lifetimes, which would smooth peaks and dips, are left out.", "A reflectance is a flat surface's at normal incidence, and the colour is that of its mirror reflection in daylight. They and ε are means over polarisations. The film is free-standing and has that mean ε, and the sunlight is AM1.5G. The sphere is far smaller than the wavelength, and a value for a range is a mean over photon energy. The dip is the lowest clear local minimum from 390 to 750 nm, and its place is only rough.", "r²SCAN+rVV10 misplaces the f levels of La, so the transitions from or to them are unreliable.", "The lowest plasmon is taken as the first energy at which ε₁ rises through zero with an ε₂ under 2, or under 5 if that zero is sharp. The strongest peak of energy loss can lie far higher. Over 8 eV ε₁ often grazes zero, so the plasmon can be many eV wide, and another zero could have counted. Its energy hasn't been tested against measurement."], "structure": {"cell": {"a": 7.122, "b": 4.104, "c": 7.208, "beta": 109.16}, "sites": [["Ca", "1a", 0, 0, 0], ["Ca", "1e", 0.5, 0.5, 0], ["La", "1f", 0, 0.5, 0.5], ["Sc", "1g", 0.5, 0, 0.5], ["Se", "2m", 0.2669, 0, 0.7533], ["Se", "2n", 0.2678, 0.5, 0.2584]], "relaxed_in": "r²SCAN+rVV10", "starting_structure": "a calculated one from the Alexandria database"}, "values": {"unscreened_plasma_energy_of_free_electrons_eV": 3.7, "least_unscreened_plasma_energy_over_polarisations_eV": 3.05, "polarisation_of_plasmon_and_onset": "in the direction in which the crystal conducts best", "lowest_plasmon_eV": 11.2, "interband_onset_eV": null, "reflectance_percent": {"450 nm": 11, "550 nm": 11, "633 nm": 12, "650 nm": 12}, "permittivity_at_633_nm": {"ε1": 1.9, "ε2": 2.0}, "dip_in_reflectance": {"wavelength_nm": 500, "reflectance_percent": 10}, "interband_ε2": {"0.5 eV": 2.7, "0.75 eV": 3.0, "1 eV": 6.4, "1.25 eV": 3.5, "1.5 eV": 2.2, "2 eV": 1.9, "3 eV": 0.59, "5 eV": 6.9}, "colour_CIELAB": {"L*": 40, "a*": 5, "b*": 0, "C*": 5}, "sunlight_absorbed_by_an_opaque_piece_percent": 64, "daylight_through_a_10_nm_film_percent": 80, "width_of_hyperbolic_range_eV": 0.0, "absorption_of_a_small_sphere_in_water_um2_per_um3": {"400 to 700 nm": 9.2, "700 to 1350 nm": 26}, "mean_interband_ε2_from_800_to_2500_nm": 3.6}, "ground_state": {"method": "r²SCAN+rVV10", "program": "dft", "energy_above_hull_meV_per_atom": 88, "magnetic_order": "none"}, "notes_on_the_results": {"notes": ["The free electrons' plasma energy is 3.70 eV (4.0 along a, 3.9 along b and 3.1 perpendicular to the ab plane). The plasmon is given for light polarised in the direction in which the crystal conducts best. That polarisation's ε₁ first rises through zero at 1.77 eV, but with an ε₂ of 2.3 that is too damped to count as a plasmon. With such a loss a zero counts only if its width is under a fifth of its energy, and this one's width is 0.96 eV. The lowest zero that is sharp, or has little loss, is the plasmon at 11.20 eV.", "Up to 8 eV, the mean ε₂ of the transitions between bands has local peaks of 6.4 at 1.0 eV and 8.0 at 7.0 eV. For light polarised in the direction in which the crystal conducts best, the ε₂ of the transitions between bands is already over 1 at 0.3 eV, the lowest energy that is looked at, so no onset is given. But it falls under 1 higher up. Counting only energies below 5 eV, it stays there longest from 2.32 eV, and that stretch ends at 3.21 eV. A clear window, in which it stays under 1 just above the plasmon, is looked for only where the plasmon lies under 5 eV.", "At 633 nm, depending on the polarisation, the reflectance runs from 11 to 13%, a contrast of 2 points.", "Between 0.5 and 5 eV, a small sphere of it in water absorbs with its most prominent peak at 1.39 eV, where its cross-section for each volume is 52 μm² per μm³ and ε is −3.1 + 1.9i for the polarisation that absorbs most. The sphere's plasmon needs ε₁ near −3.5 and a small ε₂.", "From 7.02 eV to 7.45 eV, ε₁ is negative for one polarisation and positive for another, and that is the widest of several such stretches. But to count as hyperbolic it has to be larger in size than ε₂ in both, and no such range is 0.05 eV wide. Within that stretch it comes nearest at 7.24 eV, where ε is −0.90 + 7.4i at 20° from a and 1.3 + 7.2i along b."]}, "run_times": {"this_property": ["r²SCAN+rVV10 single point with independent-particle optics (8 atoms, 324 k-points, 137 bands, k·p interpolation between the k-points): 61 s on 16 vCPUs (AMD EPYC)."]}}